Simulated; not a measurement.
{"series": "Exchange of X in MgX2 with HF, in the gas", "what_changes": "the ligand X", "about": "These values are gathered from the members' own records, and the series may have further members that aren't given here. A pair of members is compared in the methods that have both. The methods disagree on it if two put it in opposite orders, each by more than any stated margin, and it's otherwise too close to tell if one is within that margin. Signs are counted likewise. A percentage is null where the mean size is within the margin. Agreement between methods doesn't show that they're right.", "quantities": [{"quantity": "the reaction's enthalpy at 298 K, in kJ/mol", "methods_and_checks": ["Single points, in Gaussian bases, on PBE0-D3(BJ) structures, with shared vibrational and spin–orbit terms. CCSD(T) is in a triple-zeta basis, with MP2's correction to quadruple zeta. A member may never have been made. The check that follows covers only the members that are marked as within it. On 30 measured exchange enthalpies (nearly all the mean, per ligand, of replacing all of a centre's halides, methyls or hydrides with HF or water), ωB97M-V is off by a mean of 5 kJ/mol (11%), and passes the marks that were set beforehand."], "members": [{"member": "MgCp2 (X = Cp)", "ωB97M-V": -26.0, "PBE0-D3(BJ)": -18.6, "r²SCAN-D4": -22.3, "ωB97M(2)": -24.1, "CCSD(T)": -26.6}, {"member": "Mg(EtCp)2 (X = EtCp, ethylcyclopentadienyl)", "ωB97M-V": -27.5, "PBE0-D3(BJ)": -21.4, "r²SCAN-D4": -27.4, "ωB97M(2)": -26.2, "CCSD(T)": -27.7}, {"member": "Mg(thd)2 (X = thd, 2,2,6,6-tetramethyl-3,5-heptanedionato)", "ωB97M-V": 71.8, "PBE0-D3(BJ)": 70.4, "r²SCAN-D4": 70.5, "ωB97M(2)": 72.9}, {"member": "Mg(iPr-amd)2 (X = iPr-amd, N,N'-diisopropylacetamidinato)", "ωB97M-V": -9.7, "PBE0-D3(BJ)": -5.2, "r²SCAN-D4": -9.6, "ωB97M(2)": -6.9}], "agreement": {"margin": 4.0, "all methods": {"on_each_member's_sign": {"agree": 4, "disagree": 0}, "on_each_pair's_order": {"agree": 5, "disagree": 0, "too_close_to_tell": 1}}, "PBE0-D3(BJ) against ωB97M-V": {"on_each_member's_sign": {"agree": 4, "disagree": 0}, "on_each_pair's_order": {"agree": 5, "disagree": 0, "too_close_to_tell": 1}, "mean_difference": 4.15, "mean_absolute_difference_as_percent_of_the_mean_size": 14.4, "mean_absolute_difference_in_changes_between_members_as_percent_of_their_mean_size": 8.9}, "r²SCAN-D4 against ωB97M-V": {"on_each_member's_sign": {"agree": 4, "disagree": 0}, "on_each_pair's_order": {"agree": 5, "disagree": 0, "too_close_to_tell": 1}, "mean_difference": 0.65, "mean_absolute_difference_as_percent_of_the_mean_size": 3.9, "mean_absolute_difference_in_changes_between_members_as_percent_of_their_mean_size": 4.8}, "ωB97M(2) against ωB97M-V": {"on_each_member's_sign": {"agree": 4, "disagree": 0}, "on_each_pair's_order": {"agree": 5, "disagree": 0, "too_close_to_tell": 1}, "mean_difference": 1.78, "mean_absolute_difference_as_percent_of_the_mean_size": 5.3, "mean_absolute_difference_in_changes_between_members_as_percent_of_their_mean_size": 1.8}, "CCSD(T) against ωB97M-V": {"on_each_member's_sign": {"agree": 2, "disagree": 0}, "on_each_pair's_order": {"agree": 0, "disagree": 0, "too_close_to_tell": 1}, "mean_difference": -0.4, "mean_absolute_difference_as_percent_of_the_mean_size": 1.5, "mean_absolute_difference_in_changes_between_members_as_percent_of_their_mean_size": null}}}, {"quantity": "the saddle point's enthalpy over the separate reactants at 298 K, in kJ/mol", "methods_and_checks": ["Single points, in Gaussian bases, on PBE0-D3(BJ) structures, with shared vibrational and spin–orbit terms. CCSD(T) is in a triple-zeta basis, with MP2's correction to quadruple zeta. A member may never have been made. The check that follows covers only the members that are marked as within it. A check on 9 measured activation energies (of β-hydride elimination from alkyls of B, Al and Ga, and of the decay of SiH4, Si2H6 and GeH4) missed its marks, as only 5 gave a saddle in PBE0. With ωB97M-V added for such saddles, 9 of the same cases give one, and ωB97M-V is off by a mean of 10 kJ/mol (6.3%), and most on Si2H6, whose saddle lies under its products. Its changes between like molecules are 83% off, and too few are clear for a verdict. Any complex of the two reactants isn't calculated here. Where a Lewis acid meets a base such as NH3 or H2O, the barrier from their complex can be higher by 100 kJ/mol or more."], "members": [{"member": "MgCp2 (X = Cp)", "note": "The saddle lies below the separate reactants, which first bind to each other.", "ωB97M-V": -24.4, "PBE0-D3(BJ)": -30.8, "r²SCAN-D4": -42.6, "ωB97M(2)": -19.6, "CCSD(T)": -16.2}, {"member": "Mg(EtCp)2 (X = EtCp, ethylcyclopentadienyl)", "note": "The saddle lies below the separate reactants, which first bind to each other. In enthalpy the saddle lies below the separate products, so parting those takes more than this barrier.", "ωB97M-V": -30.1, "PBE0-D3(BJ)": -36.5, "r²SCAN-D4": -49.0, "ωB97M(2)": -25.4, "CCSD(T)": -21.6}], "agreement": {"margin": 4.0, "all methods": {"on_each_member's_sign": {"agree": 2, "disagree": 0}, "on_each_pair's_order": {"agree": 1, "disagree": 0}}, "PBE0-D3(BJ) against ωB97M-V": {"on_each_member's_sign": {"agree": 2, "disagree": 0}, "on_each_pair's_order": {"agree": 1, "disagree": 0}, "mean_difference": -6.4, "mean_absolute_difference_as_percent_of_the_mean_size": 23.5, "mean_absolute_difference_in_changes_between_members_as_percent_of_their_mean_size": 0.0}, "r²SCAN-D4 against ωB97M-V": {"on_each_member's_sign": {"agree": 2, "disagree": 0}, "on_each_pair's_order": {"agree": 1, "disagree": 0}, "mean_difference": -18.6, "mean_absolute_difference_as_percent_of_the_mean_size": 68.1, "mean_absolute_difference_in_changes_between_members_as_percent_of_their_mean_size": 12.3}, "ωB97M(2) against ωB97M-V": {"on_each_member's_sign": {"agree": 2, "disagree": 0}, "on_each_pair's_order": {"agree": 1, "disagree": 0}, "mean_difference": 4.75, "mean_absolute_difference_as_percent_of_the_mean_size": 17.4, "mean_absolute_difference_in_changes_between_members_as_percent_of_their_mean_size": 1.8}, "CCSD(T) against ωB97M-V": {"on_each_member's_sign": {"agree": 2, "disagree": 0}, "on_each_pair's_order": {"agree": 1, "disagree": 0}, "mean_difference": 8.35, "mean_absolute_difference_as_percent_of_the_mean_size": 30.6, "mean_absolute_difference_in_changes_between_members_as_percent_of_their_mean_size": 5.3}}}]}